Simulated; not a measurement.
{"formula": "Rb3NaNp3S8", "space_group": "R-3m", "property": "orbital make-up of the electronic states", "method": {"name": "r²SCAN+rVV10, with Löwdin's projections of the states", "program": "our DFT code", "known_error": "In our tests on 61 crystals, our DFT code and VASP agreed within 0.05 eV on a centre and 1 point on a share nine times in ten, but another choice of orbitals often changes a share by 10 to 60% of itself, and typically moves a centre by 0.1 eV, or by 0.3 for an early metal's d and 0.7 for a metal's p."}, "notes": ["Our DFT code projects the states on free atoms' orbitals, made orthogonal by Löwdin's method, and our own script averages over energy, so counts and shares are approximate.", "A shell's centre is the mean energy of the middle 80% of its filled states, over all its element's atoms, and its marks are the means around their 10% and 90% points. Its count includes its share of the bonds, so a formally empty shell has one too.", "Energies are from the valence-band top, and states are counted down to −12 eV, or −17 for Rb 4p, Np 6d and S 3p. A shell may have gaps between its marks, so its centre is a mean and needn't be a level. Weight in a distant band can pull a mark far out, and the centre too.", "In reality the 5f states of Np are much changed by spin–orbit coupling and by correlation, which are left out, so their figures are only a rough guide.", "The shares of the highest filled and the lowest empty state are means over any states that are degenerate with them. Those within 0.3 eV can differ, since a flatter band nearby can outweigh that state.", "The rest of the states lies in shells that aren't named, such as most elements' outer s, or in no orbital, as between the atoms. Most metals' empty p shells aren't projected on, so their neighbours' counts and shares take in part of that weight.", "The d shell of Np is wide enough to take in part of the neighbours' states, so its weight in the filled states can be too high.", "These states are calculated without spin–orbit coupling, which would split Rb 4p.", "The remaining notes are on the crystal's structure and ground state.", "A partly filled 5f shell has several states in r²SCAN, and a calculation can end in one that is up to 0.1 eV per atom above the lowest, with another gap and another ranking of the magnetic orders.", "The ground state's moments on neptunium are the spins alone, without the orbital moments that spin–orbit coupling brings. The real moments on neptunium, and their order, may be quite different, or they may vanish.", "r²SCAN puts the filled 5f levels of neptunium too high and the empty ones too low, so the real gap may be much wider than r²SCAN's.", "With spin–orbit coupling a gap in r²SCAN+rVV10 is usually too narrow, so it needn't be nearer the real one than the gap without.", "r²SCAN+rVV10 can choose the wrong magnetic order, or give one to a crystal that really has none."], "structure": {"cell": {"a": 8.116, "c": 22.726}, "sites": [["Rb", "9d", 0.5, 0, 0.5], ["Na", "3a", 0, 0, 0], ["Np", "9e", 0.5, 0, 0], ["S", "6c", 0, 0, 0.2677], ["S", "18h", 0.1559, 0.8441, 0.6038]], "relaxed_in": "r²SCAN+rVV10", "starting_structure": "a calculated one from the Alexandria database"}, "values": {"filled_shells": {"Rb 4p": {"electrons_per_atom": 6.0, "centre_eV": -10.73, "lower_mark_eV": -11.3, "upper_mark_eV": -10.5}, "Np 6d": {"electrons_per_atom": 2.3, "centre_eV": null, "lower_mark_eV": null, "upper_mark_eV": -1.5}, "Np 5f": {"electrons_per_atom": 3.9, "centre_eV": -0.72, "lower_mark_eV": -1.9, "upper_mark_eV": -0.1}, "S 3p": {"electrons_per_atom": 4.7, "centre_eV": -1.91, "lower_mark_eV": -3.1, "upper_mark_eV": -0.7}}, "shares_within_0.3_eV_of_the_valence_band_top_percent": {"Np 5f": 67, "S 3p": 30, "Np 6d": 1, "the rest": 2}, "shares_within_0.3_eV_of_the_conduction_band_bottom_percent": {"Np 5f": 84, "S 3p": 10, "Np 6d": 3, "the rest": 2}, "shares_of_the_highest_filled_state_percent": {"Np 5f": 63, "S 3p": 34, "Np 6d": 1, "the rest": 2}, "shares_of_the_lowest_empty_state_percent": {"Np 5f": 86, "S 3p": 8, "Np 6d": 4, "the rest": 3}}, "ground_state": {"method": "r²SCAN+rVV10", "program": "our DFT code", "energy_above_hull_meV_per_atom": 52, "magnetic_order": "antiferromagnetic"}, "notes_on_the_results": {"notes": ["Part of Np 6d lies far down, among the s bands, which pull its lower mark down to −11.8 eV, and can pull its centre too, which comes out at −3.95 eV, so neither is given as a value.", "The highest energy at which Rb 4p holds most of the states is −10.24 eV, and the next band begins 6.45 eV above that."]}, "run_times": {"this_property": ["Our DFT code, r²SCAN+rVV10 single point with density of states (30 atoms, 3×3×3 k-mesh, 245-point k-mesh for the density of states, spin-polarised): 28 min on 16 vCPUs (Intel Xeon)."]}}